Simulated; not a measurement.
{"formula": "SrNiPdIn5", "space_group": "Imm2", "property": "optical response and colour of a metal", "method": {"name": "r²SCAN", "program": "dft", "known_error": "In our tests on 21 metals, its reflectance near 633 nm missed the measured one by 4 percentage points in the median, but by 19 to 28 in copper, TiN and AuAl₂, and in an earlier test by 38 in VN."}, "notes": ["The spectrum is that of independent particles, without local fields or spin–orbit coupling. The free electrons' damping isn't calculated, but taken as 0.1 eV. The transitions between bands are smeared by 0.1 eV, and their lifetimes, which would smooth peaks and dips, are left out.", "A reflectance is a flat surface's at normal incidence, and the colour is that of its mirror reflection in daylight. They and ε are means over polarisations. The film is free-standing and has that mean ε, and the sunlight is AM1.5G. The sphere is far smaller than the wavelength, and a value for a range is a mean over photon energy.", "The lowest plasmon is taken as the first energy at which ε₁ rises through zero with an ε₂ under 2, or under 5 if that zero is sharp. The strongest peak of energy loss can lie far higher. Over 8 eV ε₁ often grazes zero, so the plasmon can be many eV wide, and another zero could have counted. Its energy hasn't been tested against measurement."], "values": {"unscreened_plasma_energy_of_free_electrons_eV": 4.53, "least_unscreened_plasma_energy_over_polarisations_eV": 4.04, "polarisation_of_plasmon_and_onset": "along a", "lowest_plasmon_eV": 11.5, "interband_onset_eV": null, "reflectance_percent": {"450 nm": 56, "550 nm": 61, "633 nm": 62, "650 nm": 63}, "permittivity_at_633_nm": {"ε1": -8.0, "ε2": 21}, "interband_ε2": {"0.5 eV": 37, "0.75 eV": 42, "1 eV": 53, "1.25 eV": 43, "1.5 eV": 30, "2 eV": 20, "3 eV": 13, "5 eV": 5.5}, "plasmonic_quality_−ε1/ε2_at_633_nm": 0.39, "colour_CIELAB": {"L*": 82, "a*": -1, "b*": 4, "C*": 4}, "sunlight_absorbed_by_an_opaque_piece_percent": 35, "daylight_through_a_10_nm_film_percent": 23, "width_of_hyperbolic_range_eV": 0.0, "absorption_of_a_small_sphere_in_water_um2_per_um3": {"400 to 700 nm": 17, "700 to 1350 nm": 4.0}, "mean_interband_ε2_from_800_to_2500_nm": 42}, "structure": {"cell": {"a": 4.354, "b": 7.823, "c": 10.748}, "sites": [["Sr", "2a", 0, 0, 0], ["Ni", "2b", 0, 0.5, 0.2354], ["Pd", "2b", 0, 0.5, 0.76], ["In", "2b", 0, 0.5, 0.0031], ["In", "4d", 0, 0.1898, 0.6557], ["In", "4d", 0, 0.2039, 0.345]], "relaxed_in": "r²SCAN", "starting_structure": "a calculated one from the Open Quantum Materials Database"}, "ground_state": {"method": "r²SCAN", "program": "dft", "energy_above_hull_meV_per_atom": 33, "magnetic_order": "none"}, "notes_on_the_results": {"notes": ["The free electrons' plasma energy is 4.53 eV (5.0 along a, 4.0 along b and 4.5 along c). The plasmon is given for light polarised along a, where the crystal conducts best. That polarisation's ε₁ first rises through zero at 0.82 eV, but with an ε₂ of 40 that is too damped to count as a plasmon. The lowest zero that is sharp, or has little loss, is the plasmon at 11.50 eV.", "Up to 8 eV, the mean ε₂ of the transitions between bands has a local peak of 53 at 1.0 eV. For light polarised along a, the ε₂ of the transitions between bands is already over 1 at 0.3 eV, the lowest energy that is looked at, so no onset is given. A clear window, in which it stays under 1 just above the plasmon, is looked for only where the plasmon lies under 5 eV.", "At 633 nm, depending on the polarisation, it reflects 59% along a, 60% along b and 68% along c, a contrast of 9 points.", "The absorption of a small sphere of it in water has no strong, clear peak between 0.5 and 5 eV, but rises to 98 μm² per μm³ by 5 eV. The sphere's plasmon needs ε₁ near −3.5 and a small ε₂.", "From 0.61 eV to 0.82 eV, ε₁ is negative for one polarisation and positive for another, and that is the widest of several such stretches. But to count as hyperbolic it has to be larger in size than ε₂ in both, and no such range is 0.05 eV wide. Within that stretch it comes nearest at 0.78 eV, where ε is −4.9 + 38i along a, 6.2 + 59i along b and 5.8 + 45i along c."]}, "run_times": {"this_property": ["r²SCAN single point with independent-particle optics (8 atoms, 320 k-points, 80-point k-mesh for the optics, 124 bands, k·p interpolation between the k-points): 83 s on 4 vCPUs (AMD EPYC)."]}}